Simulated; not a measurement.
{"formula": "CaYGa", "space_group": "Pnma", "property": "Bader charges", "method": {"name": "r²SCAN, with Bader's analysis of the density", "program": "our DFT code", "known_error": "In our tests on over 100 crystals, our DFT code's and VASP's mean charges of an element differed by 0.01 e in the median, and by about 0.3 e at most, in perchlorates, where our DFT code's match a calculation with all the electrons."}, "notes": ["A Bader charge is not an oxidation state: in a salt it's usually smaller, and in an alloy it also counts how the atoms share the space.", "Our own script averages the atoms' charges, and gives any maximum of the density on a bond between two like atoms of a non-metal or metalloid to those atoms.", "Electrons between the atoms, as in an electride, count as an atom's unless the density has a maximum there."], "caution": "The crystal's structure or ground state is in some doubt; see the notes after the results.", "structure": {"cell": {"a": 7.204, "b": 5.074, "c": 8.86}, "sites": [["Ca", "4c", 0.0121, 0.25, 0.2017], ["Y", "4c", 0.1816, 0.25, 0.5825], ["Ga", "4c", 0.2634, 0.25, 0.9105]], "relaxed_in": "r²SCAN", "starting_structure": "a calculated one from the Alexandria database"}, "values": {"mean_charges_e": {"Ca": 1.25, "Y": 1.35, "Ga": -2.6}, "mean_basin_volumes_Å3": {"Ca": 16.1, "Y": 20.6, "Ga": 44.3}}, "ground_state": {"method": "r²SCAN", "program": "our DFT code", "energy_above_hull_meV_per_atom": 21, "magnetic_order": "none"}, "notes_on_the_results": {"notes": ["The remaining notes are on the crystal's structure and ground state.", "Learned potentials relaxed some other structures of this formula and put them higher, and DFT didn't calculate them, so one may still be lower.", "The ground state's bands, in r²SCAN, touch or overlap only slightly, and that functional can close a real gap."]}, "run_times": {"this_property": ["Our DFT code, r²SCAN single point with Bader charges (12 atoms, 280 k-points): 14 s on 16 vCPUs (AMD EPYC)."]}}